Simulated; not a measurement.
{"material": "amorphous SiO₂/largely crystalline HfO₂ with an oxide layer of 75% Ti and 25% In", "family": "dipole layers between amorphous silica and largely crystalline hafnia", "design": {"dopant": "In", "codopant": "Ti", "share": 75}, "added_cations_1e14_per_cm2": {"In": 1.81, "Ti": 5.44}, "method": "Learned potentials made this structure. NEP89 quenched the two films, and PET-MAD relaxed them, and then, with every mass set to 25 u, melted the middle of the stack at 5000 K, held it at 3200 K for 4.5 ps, cooled it to 1400 K in 9 ps and then to 100 K, and relaxed it. r²SCAN at 500 eV (PAW, Γ point, dipole correction) then relaxed it for up to 12 steps, towards 0.12 eV/Å. Atoms tagged 0 stayed where the potentials put them, and those tagged 2 moved as one body. The undoped stacks' and crystalline oxides' values were calculated beforehand in the DFT code, with the same PAW files. A threshold shift is the vacuum step of a blank, which is the same stack with a layer of HfO₂, less this stack's.", "check_against_measurements": "This method missed its check: for six elements, differences between mean shifts were 0.32 V off, where 0.25 was allowed and predicting no change gives 0.44. That supports a large change's direction, and not its size. The other quantities are unchecked. No measured shift was compared for In. Measured with Ti alone, in other stacks: about +0.25 V for 1 nm of its oxide (Maeng et al., Applied Physics Letters 96, 082905, 2010).", "limits": "There is no silicon channel, gate metal or fixed charge, and the layer was put at the interface by hand. The potentials have no explicit long-range electrostatics. PET-MAD's energies favour large dipoles more than r²SCAN's do, so it probably exaggerates differences between layers. The slab's free faces can set its gap. The melt's height is fixed by an assumed volume for each oxide, which the added thickness mostly repeats.", "note": "This is one small glass. Its step scatters from glass to glass by 0.6 to 1.2 V, depending on the layer, so only the mean of many is a prediction. A state's shares are as the DFT code divides it among the atoms, and another division would give other shares.", "zero_of_the_shifts": "The blank only adds HfO₂ to HfO₂, which should shift nothing, yet its vacuum step lies 0.26 ± 0.05 V from that of the stack with no layer, for an unknown cause. So the zero of these shifts is unsure by about that much, and those from the blank were mostly more negative than the measured ones. This layer's mean shift is negative from the blank and positive from the stack with no layer, so the calculation doesn't show which way it moves a threshold.", "threshold_shift_of_all_cells_V": {"mean": -0.133, "standard_error": 0.06, "cells": 127, "mean_from_the_stack_with_no_layer": 0.128}, "r2SCAN": {"vacuum_step_hafnia_less_silica_eV": -1.042, "slab_gap_eV": 2.706, "highest_filled_state_shares": {"O": 0.95, "Si": 0.0, "Hf": 0.05, "Ti": 0.0, "In": 0.0}, "lowest_empty_state_shares": {"O": 0.21, "Si": 0.0, "Hf": 0.04, "Ti": 0.75, "In": 0.0}, "threshold_shift_V": -0.061, "largest_force_left_eV_per_angstrom": 0.212, "dopants": {"In": {"effective_coordination_number": 4.11, "oxygen_bond_angstrom": 2.088, "share_of_its_oxygens_on_Si": 0.56, "share_of_its_oxygens_on_Hf": 0.67}, "Ti": {"effective_coordination_number": 4.1, "oxygen_bond_angstrom": 1.854, "share_of_its_oxygens_on_Si": 0.28, "share_of_its_oxygens_on_Hf": 0.64}}, "Si_O_Si_bridges": 40, "oxygens_on_one_Si": 16, "O_O_bonds": 0}, "structure_from_the_learned_potentials": {"cell_angstrom": [10.5, 10.5, 29.0], "elements": "O Si O Si O O Si Si O Si O Si O O O O Si O O O O Si Si O O O Si O O O O O Si O O O O Si O O O O Si O O Si Si Si O O O Si O O Si O O O O O O Si Si O O O O O Si Si Si Si O O O O O Hf O Hf O Hf O O O O Hf O O O Hf O O O Hf Hf O O O O O Hf O O O Hf O O O O O Hf Hf Hf Hf Hf Hf O O Hf O O O O Hf Hf O Hf O O Hf O Hf O O O O Hf Hf Hf O O O O O O O Ti O O In O O Ti O Ti O Ti O Ti O Ti O In O O O", "tags": "11000111100000111010100001100110101010001001010000001100100111111111110012121112111122121221121111122122122212211212212221221212222211112212121111111111111111111111111", "positions_angstrom": [[6.711, 4.991, 17.578], [7.71, 4.413, 11.984], [5.775, 4.204, 5.626], [0.482, 7.724, 6.269], [7.397, 4.171, 7.636], [2.935, 3.733, 10.038], [4.483, 8.031, 11.883], [0.008, 7.904, 13.466], [1.115, 4.551, 11.75], [7.151, 4.893, 6.189], [1.87, 5.605, 8.504], [2.647, 4.184, 8.515], [4.549, 8.046, 6.527], [10.038, 4.964, 7.501], [6.627, 2.397, 9.639], [8.367, 1.732, 14.424], [6.399, 6.493, 9.934], [0.224, 9.252, 5.725], [7.591, 7.623, 9.792], [6.677, 8.81, 7.64], [4.942, 1.335, 11.761], [1.114, 0.074, 6.177], [10.056, 5.0, 5.869], [2.691, 8.866, 8.43], [0.391, 0.531, 7.546], [1.805, 0.705, 16.02], [2.295, 3.471, 11.503], [0.072, 7.45, 7.845], [1.223, 1.496, 5.396], [10.156, 5.91, 9.98], [9.908, 0.886, 12.267], [8.544, 4.627, 5.365], [2.85, 9.814, 9.759], [0.797, 4.043, 5.389], [7.021, 5.119, 10.654], [3.434, 2.932, 5.68], [3.846, 0.543, 9.368], [5.918, 7.465, 7.158], [4.088, 4.281, 7.779], [10.306, 6.548, 5.387], [1.404, 8.602, 13.946], [8.363, 1.619, 7.731], [0.286, 5.98, 8.525], [1.387, 10.209, 10.434], [2.669, 10.062, 6.231], [8.461, 1.446, 12.804], [9.507, 0.617, 8.353], [7.537, 9.067, 8.986], [5.611, 6.534, 8.45], [2.092, 7.518, 6.217], [8.942, 9.605, 8.458], [4.738, 3.371, 6.583], [1.555, 2.038, 11.44], [9.925, 1.29, 9.776], [7.131, 2.637, 8.12], [1.788, 3.089, 7.643], [0.476, 6.969, 12.252], [5.706, 2.26, 7.353], [6.842, 6.506, 6.221], [9.167, 8.661, 13.056], [5.309, 6.953, 11.035], [0.456, 0.957, 10.982], [2.705, 7.627, 14.238], [8.003, 2.799, 11.989], [3.357, 3.624, 12.685], [3.621, 8.99, 10.934], [6.101, 10.163, 15.176], [5.498, 8.896, 12.829], [3.264, 1.272, 16.362], [10.479, 5.634, 11.521], [1.808, 2.898, 6.005], [3.081, 8.616, 6.865], [8.926, 0.627, 20.032], [1.968, 9.183, 23.631], [2.672, 10.384, 19.879], [5.469, 9.181, 23.627], [9.323, 1.089, 16.824], [0.038, 7.041, 19.516], [0.602, 5.946, 17.564], [3.72, 2.784, 23.193], [6.286, 7.665, 17.384], [1.992, 4.297, 18.387], [5.457, 2.632, 19.126], [3.742, 8.403, 15.199], [3.722, 4.253, 21.802], [7.221, 4.252, 21.811], [0.439, 5.325, 15.754], [1.978, 6.74, 23.576], [0.016, 8.786, 16.967], [0.218, 4.256, 21.814], [7.218, 2.779, 23.198], [4.025, 1.807, 15.017], [5.553, 7.969, 19.789], [8.968, 6.739, 23.582], [3.503, 8.521, 19.891], [10.334, 2.056, 19.572], [9.182, 5.448, 19.892], [0.683, 0.592, 18.587], [1.683, 8.018, 19.744], [1.972, 3.932, 23.623], [7.223, 1.527, 21.612], [4.903, 8.937, 16.686], [3.727, 6.781, 21.617], [0.211, 1.53, 21.616], [7.345, 0.249, 12.757], [5.472, 5.37, 22.099], [0.216, 9.502, 21.817], [7.222, 6.78, 21.62], [9.136, 8.35, 19.972], [3.717, 9.501, 21.81], [8.967, 3.93, 23.631], [7.336, 8.933, 13.794], [8.736, 4.644, 18.167], [3.72, 8.032, 23.204], [3.697, 1.508, 19.488], [0.218, 8.035, 23.211], [8.969, 5.371, 22.107], [3.374, 2.509, 17.467], [5.47, 1.487, 23.563], [7.219, 8.032, 23.207], [3.718, 1.526, 21.611], [5.366, 0.267, 20.039], [7.221, 9.499, 21.813], [5.47, 6.737, 23.577], [7.088, 1.295, 19.426], [0.217, 2.783, 23.201], [1.994, 2.686, 19.665], [5.47, 0.115, 22.094], [0.221, 6.782, 21.625], [8.967, 9.183, 23.635], [1.967, 0.119, 22.1], [5.466, 3.929, 23.624], [7.384, 8.413, 19.099], [5.493, 5.457, 19.949], [8.337, 2.912, 19.084], [7.246, 7.056, 14.824], [1.967, 1.491, 23.568], [8.967, 0.119, 22.101], [5.333, 3.533, 17.325], [1.972, 5.372, 22.101], [4.09, 0.192, 17.305], [8.965, 1.488, 23.574], [3.917, 5.028, 17.853], [8.669, 7.061, 17.834], [5.28, 4.562, 15.425], [10.088, 7.028, 14.836], [8.366, 9.416, 15.554], [7.071, 5.287, 15.118], [6.68, 2.109, 16.722], [9.135, 5.145, 12.236], [5.165, 0.662, 13.593], [1.76, 3.89, 15.87], [7.158, 10.163, 18.148], [0.343, 0.109, 16.973], [8.863, 4.855, 15.923], [5.494, 1.008, 10.114], [6.969, 4.707, 13.413], [7.768, 0.884, 15.957], [0.045, 3.544, 18.115], [9.118, 7.91, 16.282], [2.192, 6.176, 14.807], [5.216, 6.336, 18.511], [3.814, 7.838, 17.99], [3.38, 4.226, 14.588], [3.479, 7.23, 12.87], [6.686, 10.116, 9.894], [1.712, 5.406, 19.934]]}, "structure_after_r2SCAN": {"cell_angstrom": [10.5, 10.5, 29.0], "elements": "O Si O Si O O Si Si O Si O Si O O O O Si O O O O Si Si O O O Si O O O O O Si O O O O Si O O O O Si O O Si Si Si O O O Si O O Si O O O O O O Si Si O O O O O Si Si Si Si O O O O O Hf O Hf O Hf O O O O Hf O O O Hf O O O Hf Hf O O O O O Hf O O O Hf O O O O O Hf Hf Hf Hf Hf Hf O O Hf O O O O Hf Hf O Hf O O Hf O Hf O O O O Hf Hf Hf O O O O O O O Ti O O In O O Ti O Ti O Ti O Ti O Ti O In O O O", "tags": "11000111100000111010100001100110101010001001010000001100100111111111110012121112111122121221121111122122122212211212212221221212222211112212121111111111111111111111111", "positions_angstrom": [[6.967, 5.311, 17.028], [7.732, 4.507, 11.944], [5.775, 4.204, 5.626], [0.482, 7.724, 6.269], [7.397, 4.171, 7.636], [2.904, 3.79, 10.047], [4.62, 8.205, 11.77], [0.037, 8.118, 13.156], [1.032, 4.527, 11.821], [7.151, 4.893, 6.189], [1.87, 5.605, 8.504], [2.647, 4.184, 8.515], [4.549, 8.046, 6.527], [10.038, 4.964, 7.501], [6.649, 2.405, 9.633], [8.214, 1.868, 14.35], [6.451, 6.515, 9.896], [0.224, 9.252, 5.725], [7.659, 7.615, 9.74], [6.677, 8.81, 7.64], [4.885, 1.406, 11.568], [1.114, 0.074, 6.177], [10.056, 5.0, 5.869], [2.691, 8.866, 8.43], [0.391, 0.531, 7.546], [1.934, 1.161, 15.758], [2.267, 3.508, 11.503], [0.072, 7.45, 7.845], [1.223, 1.496, 5.396], [10.126, 5.828, 9.953], [9.961, 0.993, 12.311], [8.544, 4.627, 5.365], [2.858, 9.899, 9.69], [0.797, 4.043, 5.389], [7.057, 5.141, 10.58], [3.434, 2.932, 5.68], [3.762, 0.654, 9.195], [5.918, 7.465, 7.158], [4.088, 4.281, 7.779], [10.306, 6.548, 5.387], [1.417, 8.9, 13.542], [8.363, 1.619, 7.731], [0.286, 5.98, 8.525], [1.417, 10.223, 10.446], [2.669, 10.062, 6.231], [8.491, 1.586, 12.75], [9.507, 0.617, 8.353], [7.537, 9.067, 8.986], [5.611, 6.534, 8.45], [2.092, 7.518, 6.217], [8.942, 9.605, 8.458], [4.738, 3.371, 6.583], [1.59, 2.054, 11.406], [9.927, 1.264, 9.79], [7.131, 2.637, 8.12], [1.788, 3.089, 7.643], [0.546, 7.04, 12.086], [5.706, 2.26, 7.353], [6.842, 6.506, 6.221], [9.187, 8.804, 12.678], [5.432, 7.059, 11.015], [0.476, 0.976, 10.993], [2.677, 7.915, 13.928], [8.156, 2.932, 11.89], [3.337, 3.698, 12.665], [3.798, 9.17, 10.798], [6.268, 10.276, 15.098], [5.583, 9.079, 12.75], [3.461, 1.531, 16.134], [10.466, 5.666, 11.5], [1.808, 2.898, 6.005], [3.081, 8.616, 6.865], [9.06, 1.328, 19.7], [2.094, 9.952, 23.323], [2.697, 11.302, 19.636], [5.594, 9.949, 23.319], [9.409, 1.457, 16.575], [0.276, 7.842, 19.239], [0.406, 6.68, 17.106], [3.845, 3.552, 22.885], [6.158, 7.896, 17.181], [2.083, 4.996, 18.101], [5.617, 3.368, 19.004], [3.652, 8.732, 14.91], [3.847, 5.022, 21.494], [7.346, 5.02, 21.503], [0.424, 5.624, 15.484], [2.103, 7.508, 23.267], [0.299, 9.327, 17.169], [0.344, 5.024, 21.506], [7.344, 3.547, 22.889], [4.295, 1.878, 14.802], [5.512, 8.728, 19.498], [9.094, 7.508, 23.274], [3.617, 9.514, 19.468], [10.384, 2.812, 19.306], [9.324, 6.217, 19.595], [0.858, 1.484, 18.266], [1.832, 8.9, 19.678], [2.098, 4.7, 23.315], [7.348, 2.295, 21.303], [4.88, 9.182, 16.341], [3.852, 7.55, 21.309], [0.336, 2.298, 21.308], [7.379, 0.402, 12.589], [5.597, 6.139, 21.791], [0.342, 10.27, 21.509], [7.347, 7.548, 21.312], [9.244, 9.023, 19.666], [3.843, 10.27, 21.502], [9.092, 4.699, 23.323], [7.489, 9.08, 13.671], [8.849, 5.337, 17.902], [3.846, 8.801, 22.896], [3.827, 2.358, 19.284], [0.344, 8.803, 22.902], [9.094, 6.14, 21.799], [3.675, 2.81, 17.156], [5.595, 2.256, 23.255], [7.344, 8.8, 22.899], [3.843, 2.295, 21.303], [5.436, 0.958, 19.688], [7.346, 10.267, 21.504], [5.596, 7.506, 23.268], [7.203, 1.893, 19.034], [0.343, 3.552, 22.893], [2.13, 3.52, 19.388], [5.595, 0.884, 21.786], [0.346, 7.55, 21.317], [9.092, 9.951, 23.327], [2.093, 0.887, 21.792], [5.592, 4.698, 23.316], [7.469, 8.792, 18.931], [5.834, 6.156, 19.66], [8.459, 3.595, 18.83], [7.134, 7.255, 14.489], [2.092, 2.26, 23.26], [9.092, 0.887, 21.792], [5.495, 3.998, 17.112], [2.097, 6.14, 21.793], [4.09, 0.344, 17.093], [9.09, 2.257, 23.266], [4.055, 5.438, 17.706], [8.578, 7.618, 17.504], [5.256, 4.881, 15.239], [10.156, 7.394, 14.605], [8.68, 9.624, 15.32], [7.117, 5.54, 14.947], [6.768, 2.328, 16.857], [9.097, 5.349, 12.264], [5.33, 0.78, 13.4], [1.931, 4.399, 15.876], [7.369, 10.527, 17.913], [0.506, 0.669, 16.81], [8.958, 5.161, 15.571], [5.441, 1.031, 9.966], [6.905, 4.726, 13.31], [7.774, 1.034, 15.969], [0.131, 4.276, 17.787], [9.612, 8.338, 16.238], [2.154, 6.491, 14.527], [5.039, 6.992, 18.382], [3.681, 8.28, 17.77], [3.409, 4.636, 14.41], [3.54, 7.406, 12.669], [6.648, 10.11, 9.852], [1.789, 6.258, 19.525]]}, "run_times": ["melt and quench of 2 cells with the learned potential PET-MAD, 64 runs (167 atoms): 2,274 to 6,223 s each on 4 vCPUs (AMD EPYC, Intel Xeon).", "r²SCAN relaxation, 128 runs (167 atoms): 106 to 886 s each on 16 vCPUs (AMD EPYC, Intel Xeon).", "HSE06 single point, 4 runs (167 atoms): 436 to 831 s each on 16 vCPUs (AMD EPYC, Intel Xeon)."]}